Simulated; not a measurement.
{"formula": "La5AgTi2O7S5", "space_group": "Pnma", "property": "spin–orbit splittings at the band edges", "method": {"name": "r²SCAN with spin–orbit coupling", "program": "dft", "known_error": "In our tests on 11 semiconductors with no atom heavier than tellurium, r²SCAN's split-off energies were typically 5% under the measured ones (in Carrier and Wei, arXiv:cond-mat/0403409), while its gaps are usually too narrow, and its spin splittings have had only one test against measurement (Sakano et al., arXiv:1205.3005)."}, "notes": ["The bands, and so the gap, were made self-consistent with spin–orbit coupling, with no atom moved.", "The crystal has an inversion, which with time reversal keeps every level twofold, so no band's spins are split.", "The remaining notes are on the crystal's structure and ground state.", "r²SCAN puts Cu's and Ag's filled d levels too high, so such a compound's gap is typically 0.8 to 1.5 eV too narrow, and can close."], "structure": {"cell": {"a": 19.598, "b": 3.969, "c": 18.456}, "sites": [["Ag", "4c", 0.137, 0.25, 0.1528], ["La", "4c", 0.0399, 0.25, 0.8039], ["La", "4c", 0.1822, 0.25, 0.4705], ["La", "4c", 0.309, 0.25, 0.2147], ["La", "4c", 0.3934, 0.25, 0.4978], ["La", "4c", 0.4884, 0.25, 0.1229], ["Ti", "4c", 0.1968, 0.25, 0.886], ["Ti", "4c", 0.3773, 0.25, 0.8314], ["O", "4c", 0.107, 0.25, 0.9229], ["O", "4c", 0.1192, 0.25, 0.3463], ["O", "4c", 0.1708, 0.25, 0.7921], ["O", "4c", 0.2946, 0.25, 0.8936], ["O", "4c", 0.3001, 0.25, 0.401], ["O", "4c", 0.4287, 0.25, 0.2463], ["O", "4c", 0.4691, 0.25, 0.8061], ["S", "4c", 0.0254, 0.25, 0.0894], ["S", "4c", 0.129, 0.25, 0.62], ["S", "4c", 0.2199, 0.25, 0.0415], ["S", "4c", 0.3167, 0.25, 0.7211], ["S", "4c", 0.432, 0.25, 0.9669]], "relaxed_in": "r²SCAN", "starting_structure": "a measured one from the Crystallography Open Database"}, "values": {"r²SCAN_gap_without_the_coupling_eV": 1.9, "r²SCAN_gap_with_the_coupling_eV": 1.89, "valence_top_at": "Γ", "conduction_bottom_at": "Γ", "valence_spin_splitting_meV": 0, "valence_spin_splitting_coefficient_α_eV_Å": 0, "conduction_spin_splitting_meV": 0, "conduction_spin_splitting_coefficient_α_eV_Å": 0}, "measured": ["Measured: band gap 2.2 eV."], "ground_state": {"method": "r²SCAN", "program": "dft", "energy_above_hull_meV_per_atom": 0, "magnetic_order": "none"}, "notes_on_the_results": {"notes": ["Without the coupling, neither edge is a threefold level that lies clear of the other bands, so no split-off energy is given."]}, "run_times": {"this_property": ["r²SCAN+SOC single point with band energies (80 atoms, 8 k-points, with a search for the band edges over many further k-points): 3.4 min on 16 vCPUs (AMD EPYC)."]}}